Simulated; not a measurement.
{"formula": "CdS", "space_group": "F-43m", "property": "sound speeds, the Debye temperature, and rough estimates of the thermal conductivity", "method": {"name": "Christoffel's equation for sound, starting from the crystal as relaxed in PBE", "program": "dft", "run_in": "PBE", "by_quantity": ["Debye temperature, longitudinal speed of sound, transverse speed of sound: PBE, from the elastic constants"], "in_general": "The elastic constants, from strained cells in the ground state's own method, give the speeds and the Debye temperature. Cahill's model gives the conductivity of a glass, and Slack's formula a rough one for the crystal, with no scattering calculated and the anharmonicity guessed from Poisson's ratio. In our test on 51 measured crystals, with r²SCAN's elastic constants, Slack's was typically off by a factor of 2.6, either way. The ground state's own program gives the stresses. Our own scripts fit the elastic constants to them, and apply the published formulas."}, "structure": {"cell": {"a": 5.927}, "sites": [["Cd", "4a", 0, 0, 0], ["S", "4c", 0.25, 0.25, 0.25]], "relaxed_in": "PBE", "starting_structure": "a measured one from the Crystallography Open Database"}, "values": {"longitudinal_sound_speed_of_a_polycrystal_in_km/s": 4.08, "shear_sound_speed_of_a_polycrystal_in_km/s": 1.95, "Debye_mean_of_the_sound_speeds_in_km/s": 2.16, "highest_sound_speed_in_any_direction_in_km/s": 4.36, "lowest_sound_speed_in_any_direction_in_km/s": 1.46, "acoustic_impedance_of_a_polycrystal_in_MRayl": 18.8, "Debye_temperature_from_the_elastic_constants_in_K": 217, "least_lattice_thermal_conductivity_at_300_K_by_Cahill's_model_in_W/(m_K)": 0.48, "lattice_thermal_conductivity_at_300_K_by_Slack's_formula_in_W/(m_K)": 3.0}, "notes_on_the_results": {"notes": ["Sound, from the elastic constants by the DFT code's PBE: in a polycrystal 4.08 km/s lengthwise and 1.95 in shear, from a bulk modulus of 53.4 GPa, a shear modulus of 17.5 GPa and a density of 4.61 g/cm³. Its acoustic impedance is 18.8 MRayl.", "The three waves' speeds in km/s are 3.80, 2.36 and 2.36 along a. Over all directions they range from 1.46 to 4.36.", "Debye temperature: 217 K, from a mean speed of 2.16 km/s, which is over the single crystal's directions and weights the slowest waves most.", "Cahill's model gives 0.48 W/(m K) at 300 K for the conductivity that its lattice would have as a glass, which is roughly the least that it could have.", "Slack's formula gives 3 W/(m K) at 300 K, for 2 atoms in the primitive cell and a Grüneisen parameter of 2.15, which is only guessed from Poisson's ratio, 0.35. No scattering of phonons was calculated."]}, "run_times": {"this_calculation": ["PBE relaxation in a fixed cell for the elastic constants, 2 runs (2 atoms, 7×7×7 k-mesh, 3 steps): 7 to 8 s each on 4 vCPUs (Intel Xeon)."]}}